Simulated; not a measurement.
{"formula": "Tl2MnSb2S6", "space_group": "C2/m", "property": "electric field gradients and quadrupole couplings", "method": {"name": "r²SCAN+rVV10", "program": "dft", "known_error": "In our tests on 74 crystals, none a known magnet or with a U, 83 quadrupole couplings lay typically 10% from the measured ones, but small ones can be far off, and in four salts with nearly degenerate d orbitals Fe's Mössbauer splittings were mostly 1.6 to 3 times too large."}, "notes": ["The gradients are for atoms at rest. Vzz is the tensor's principal value of largest size. A coupling is the size of eQVzz/h, for the isotope's tabulated quadrupole moment Q (Stone, IAEA, INDC(NDS)-0833, 2021). A site's number counts its element's sites in the structure's order.", "Spin–orbit coupling is left out, which can move the gradients at and beside Tl and Sb. In our tests it moved some heavy elements' by next to nothing, and Bi's in Bi₂Se₃ by over half.", "We haven't compared a gradient at Tl with measurement, so the known error doesn't cover it.", "The gradients are those of the magnetic state, whose order, uneven filling of the orbitals or slight distortion can give a site a gradient or an asymmetry that the structure's symmetry forbids. Where it makes a site's atoms differ, the largest is given. An NQR line leaves out the hyperfine field of that order, which would split it.", "The remaining notes are on the crystal's structure and ground state.", "Without a U, r²SCAN+rVV10 can turn an insulating sulfide or selenide with moments into a metal, as r²SCAN did GaV₄S₈ in our tests, though most such metals had no gap in HSE06 either.", "r²SCAN+rVV10 can give a metal moments that are too large, or that the real one lacks, and can choose the wrong order."], "caution": "Some of these results are doubtful; see the notes after them.", "structure": {"cell": {"a": 6.568, "b": 11.21, "c": 7.691, "beta": 107.53}, "sites": [["Tl", "4g", 0, 0.1748, 0], ["Mn", "2c", 0, 0, 0.5], ["Sb", "4h", 0, 0.3341, 0.5], ["S", "4i", 0.2514, 0, 0.2948], ["S", "8j", 0.2231, 0.1535, 0.6934]], "relaxed_in": "r²SCAN+rVV10", "starting_structure": "a calculated one from the Alexandria database"}, "values": {"sites": {"Tl": {"Vzz_1e21_V_per_m2": -11.3, "asymmetry": 0.16}, "Mn": {"Vzz_1e21_V_per_m2": -0.78, "asymmetry": 0.27, "isotope": "55Mn", "quadrupole_coupling_size_MHz": 6.22, "highest_NQR_line_MHz": 1.84}, "Sb": {"Vzz_1e21_V_per_m2": 2.16, "asymmetry": 0.43, "Vzz_axis": "at 78° to its shortest bond (to S)", "isotope": "121Sb", "quadrupole_coupling_size_MHz": 28.4, "highest_NQR_line_MHz": 8.24}, "S1": {"Vzz_1e21_V_per_m2": -8.18, "asymmetry": 0.28, "isotope": "33S", "quadrupole_coupling_size_MHz": 13.7, "highest_NQR_line_MHz": 6.95}, "S2": {"Vzz_1e21_V_per_m2": -4.0, "asymmetry": 0.23, "isotope": "33S", "quadrupole_coupling_size_MHz": 6.71, "highest_NQR_line_MHz": 3.39}}}, "ground_state": {"method": "r²SCAN+rVV10", "program": "dft", "energy_above_hull_meV_per_atom": 78, "magnetic_order": "ferromagnetic"}, "notes_on_the_results": {"notes": ["By Löwdin's projections, Sb's p orbital along the axis of Vzz holds 0.77 electrons, and the two across it 0.78 each on average. These counts move charge from anions to cations, so they compare only between sites with like neighbours, and to about 0.03 electron. In our tests an imbalance of under 0.2 electron followed the gradient poorly.", "At Tl, Mn, S1 and S2, a coarser mesh of k-points may change the gradient by up to a quarter, or by 0.04 × 10²¹ V/m² where it is small."]}, "run_times": {"this_property": ["r²SCAN+rVV10 single point with electric field gradients, 2 runs (11 atoms, spin-polarised): 41 s (360 k-points) and 87 s (672 k-points) on 16 vCPUs (Intel Xeon).", "r²SCAN+rVV10 single point (11 atoms, 360 k-points, spin-polarised): 29 s on 16 vCPUs (AMD EPYC).", "Together these used 42 vCPU-minutes."]}}